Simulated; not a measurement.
{"formula": "CsAgBaCl4", "space_group": "P2_1/m", "property": "band gap", "method": {"name": "HSE06, without phonons or spin–orbit coupling, but for the values that name the coupling", "program": "dft"}, "notes": ["Coordinates of k are in the reciprocal axes of the conventional cell."], "structure": {"cell": {"a": 7.157, "b": 6.921, "c": 9.454, "beta": 109.96}, "sites": [["Cs", "2e", 0.2588, 0.25, 0.4411], ["Ag", "2e", 0.7314, 0.25, 0.8031], ["Ba", "2e", 0.2605, 0.25, 0.9436], ["Cl", "2e", 0.9225, 0.25, 0.63], ["Cl", "2e", 0.9306, 0.25, 0.0863], ["Cl", "4f", 0.4697, 0.5126, 0.7802]], "relaxed_in": "r²SCAN+rVV10", "starting_structure": "a calculated one from the Alexandria database"}, "values": {"band_gap_eV": 4.71, "gap_type": "indirect", "valence_top_at": "zone-boundary point k = (0.5, 0, 0)", "conduction_bottom_at": "Γ", "least_direct_gap_eV": 4.78, "least_direct_gap_at": "Γ", "band_gap_with_spin_orbit_eV": 4.7}, "ground_state": {"method": "r²SCAN+rVV10", "program": "dft", "energy_above_hull_meV_per_atom": 54, "band_gap_eV": 3.79, "magnetic_order": "none"}, "notes_on_the_results": {"notes": ["The gap with spin–orbit coupling is HSE06's, less the 0.01 eV that the coupling takes from the gap in r²SCAN on this structure."], "on_the_method": {"known_error": "In our tests on ten ionic halides to which it gave 4 to 6 eV, HSE06 was 1.1 to 2.6 eV narrower than the measured band gap."}}, "run_times": {"this_property": ["HSE06 single point with band energies (14 atoms, 18 k-points, bands at 6 k-points): 22 s on 16 vCPUs (Intel Xeon).", "r²SCAN single point (14 atoms, 24 k-points): 19 s on 4 vCPUs (Intel Xeon).", "r²SCAN single point (14 atoms, 96 k-points): 12 s on 16 vCPUs (Intel Xeon).", "r²SCAN single point with band energies, 2 runs (14 atoms, 24 k-points): 7 s (bands at 32 k-points) and 15 s (bands at 76 k-points) on 16 vCPUs (Intel Xeon).", "r²SCAN+SOC single point with band energies (14 atoms, 24 k-points, with a search for the band edges over many further k-points): 34 s on 16 vCPUs (Intel Xeon).", "Together these used 25 vCPU-minutes.", "Of these, the runs added for a study of the band edges with spin–orbit coupling (methods run: r²SCAN, r²SCAN+SOC) used 19 vCPU-minutes.", "A calculation may also rest on runs that weren't added for it."]}}